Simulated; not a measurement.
{"formula": "Ca2Pd3Ga2", "space_group": "C2/m", "property": "orbital make-up of the electronic states", "method": {"name": "r²SCAN, with Löwdin's projections of the states", "program": "our DFT code", "known_error": "In our tests on 61 crystals, our DFT code and VASP agreed within 0.05 eV on a centre and 1 point on a share nine times in ten, but another choice of orbitals often changes a share by 10 to 60% of itself, and typically moves a centre by 0.1 eV, or by 0.3 for an early metal's d and 0.7 for a metal's p."}, "notes": ["Our DFT code projects the states on free atoms' orbitals, made orthogonal by Löwdin's method, and our own script averages over energy, so counts and shares are approximate.", "A shell's centre is the mean energy of the middle 80% of its filled states, over all its element's atoms, and its marks are the means around their 10% and 90% points. Its count includes its share of the bonds, so a formally empty shell has one too.", "Energies are from the Fermi level, and states are counted down to −12 eV, or −17 for Ga 4s and Ga 4p. A shell may have gaps between its marks, so its centre is a mean and needn't be a level. Weight in a distant band can pull a mark far out, and the centre too.", "Densities of states are of both spins, and are converged to about 5%, except beside narrow peaks and in dips. Those at the Fermi level are averaged over about 0.1 eV, so beside a steep edge they take in its tail.", "The rest of the states lies in shells that aren't named, such as most elements' outer s, or in no orbital, as between the atoms. Most metals' empty p shells aren't projected on, so their neighbours' counts and shares take in part of that weight.", "The empty d shell of Ca is projected on for the shares, and not for the counts.", "The d shell of Ca is wide enough to take in part of the neighbours' states, so its weight at the Fermi level can be too high."], "values": {"filled_shells": {"Pd 4d": {"electrons_per_atom": 9.4, "centre_eV": -3.07, "lower_mark_eV": -4.3, "upper_mark_eV": -1.9}, "Ga 4s": {"electrons_per_atom": 1.4, "centre_eV": -6.34, "lower_mark_eV": -8.1, "upper_mark_eV": -1.2}, "Ga 4p": {"electrons_per_atom": 2.4, "centre_eV": -2.62, "lower_mark_eV": -4.8, "upper_mark_eV": -0.3}}, "states_at_the_fermi_level_per_eV_per_atom": 0.41, "mean_states_per_eV_per_atom_in_ranges_from_the_fermi_level": {"−1.5 to 0 eV": 0.45, "−0.3 to 0 eV": 0.43, "0 to 0.3 eV": 0.39, "0 to 1.5 eV": 0.45}, "shares_at_the_fermi_level_percent": {"Ga 4p": 42, "Ca 3d": 21, "Pd 4d": 18, "Ga 4s": 4, "the rest": 16}, "states_at_the_fermi_level_per_eV_per_atom_of_its_element": {"Ca 3d": 0.29, "Pd 4d": 0.17, "Ga 4s": 0.055, "Ga 4p": 0.6}}, "structure": {"cell": {"a": 10.751, "b": 3.889, "c": 7.138, "beta": 113.76}, "sites": [["Ca", "4i", 0.3731, 0, 0.241], ["Pd", "2a", 0, 0, 0], ["Pd", "4i", 0.1335, 0, 0.4416], ["Ga", "4i", 0.3535, 0, 0.7741]], "relaxed_in": "r²SCAN", "starting_structure": "a calculated one from the Alexandria database"}, "ground_state": {"method": "r²SCAN", "program": "our DFT code", "energy_above_hull_meV_per_atom": 69, "magnetic_order": "none"}, "notes_on_the_results": {"notes": ["Within 1.5 eV of the Fermi level the density of states, per eV and atom and averaged over about 0.1 eV, is highest (0.56) at +1.25 eV. Within 1.5 eV of the Fermi level it is lowest (0.35) at +0.75 eV."]}, "run_times": {"this_property": ["Our DFT code, r²SCAN single point with density of states, 2 runs (7 atoms, 600 k-points, 3,240-point k-mesh for the density of states): 35 to 37 s each on 16 vCPUs (AMD EPYC).", "Of these, the runs added for the analysis of the shells (methods run: r²SCAN) used 9.3 vCPU-minutes.", "Of these, the runs added for the analysis of the Fermi level (methods run: r²SCAN) used 9.9 vCPU-minutes.", "A calculation may also rest on runs that weren't added for it."]}}